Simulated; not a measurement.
{"formula": "AcTiO3Cl", "space_group": "C2/m", "property": "electric field gradients and quadrupole couplings", "method": {"name": "r²SCAN", "program": "dft", "known_error": "In our tests on 74 crystals, 83 quadrupole couplings of various elements lay typically 10% from the measured ones, and within 25% four times in five, though small ones can be far off."}, "notes": ["The gradients are for atoms at rest. Vzz is the tensor's principal value of largest size. A coupling is the size of eQVzz/h, for the isotope's tabulated quadrupole moment Q (Stone, IAEA, INDC(NDS)-0833, 2021). A site's number counts its element's sites in the structure's order.", "We haven't compared a gradient at Ac with measurement, so the known error doesn't cover it.", "The values leave out spin–orbit coupling.", "The remaining notes are on the crystal's structure and ground state.", "In a wide-gap oxide of Ti, V, Nb, Ta, Mo or W, the gap in r²SCAN is typically 0 to 15% below the measured edge of absorption, by our tests."], "caution": "Some of these results are doubtful; see the notes after them.", "structure": {"cell": {"a": 9.799, "b": 4.095, "c": 10.978, "beta": 105.91}, "sites": [["Ac", "4i", 0.2201, 0, 0.2131], ["Ti", "4i", 0.3746, 0, 0.556], ["O", "4i", 0.1697, 0, 0.4466], ["O", "4i", 0.352, 0, 0.7193], ["O", "4i", 0.4271, 0, 0.3899], ["Cl", "4i", 0.1129, 0, 0.9054]], "relaxed_in": "r²SCAN", "starting_structure": "a guess, made by putting other elements into another crystal's structure, and relaxing or resizing it with learned potentials"}, "values": {"sites": {"Ac": {"Vzz_1e21_V_per_m2": -23.3, "asymmetry": 0.28}, "Ti": {"Vzz_1e21_V_per_m2": 7.61, "asymmetry": 0.11, "isotope": "49Ti", "quadrupole_coupling_size_MHz": 45.4, "highest_NQR_line_MHz": 9.72}, "O1": {"Vzz_1e21_V_per_m2": 3.5, "asymmetry": 0.5, "isotope": "17O", "quadrupole_coupling_size_MHz": 2.17, "highest_NQR_line_MHz": 0.623}, "O2": {"Vzz_1e21_V_per_m2": -0.88, "asymmetry": 0.23, "isotope": "17O", "quadrupole_coupling_size_MHz": 0.546, "highest_NQR_line_MHz": 0.162}, "O3": {"Vzz_1e21_V_per_m2": 1.4, "asymmetry": 0.56, "isotope": "17O", "quadrupole_coupling_size_MHz": 0.869, "highest_NQR_line_MHz": 0.247}, "Cl": {"Vzz_1e21_V_per_m2": -1.12, "asymmetry": 1.0, "isotope": "35Cl", "quadrupole_coupling_size_MHz": 2.21, "highest_NQR_line_MHz": 1.27}}}, "ground_state": {"method": "r²SCAN", "program": "dft", "energy_above_hull_meV_per_atom": 37, "magnetic_order": "none"}, "notes_on_the_results": {"notes": ["By Löwdin's projections, Cl's p orbital along the axis of Vzz holds 1.82 electrons, and the two across it 1.79 each on average. These counts move charge from anions to cations, so they compare only between sites with like neighbours, and to about 0.03 electron. In our tests an imbalance of under 0.2 electron followed the gradient poorly.", "Where the asymmetry is near 1, Vzz's sign and axis say little."]}, "run_times": {"this_property": ["r²SCAN single point with electric field gradients (12 atoms, 200 k-points): 21 s on 4 vCPUs (Intel Xeon).", "r²SCAN single point (12 atoms, 200 k-points): 34 s on 4 vCPUs (Intel Xeon).", "Together these used 3.7 vCPU-minutes."]}}